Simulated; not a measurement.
{"formula": "YFeCoB2", "space_group": "I-4m2", "property": "Mössbauer parameters", "of": {"nucleus": "57Fe"}, "method": {"name": "r²SCAN", "program": "dft", "known_error": "In our tests its isomer shifts missed 37 measured ones by 0.07 mm/s on average, and its splittings were typically a quarter off, but far more in FeSi, FeP and FeSe and where d orbitals are nearly degenerate."}, "notes": ["The parameters are for atoms at rest. Velocities are for the γ ray of 14.41 keV. The splitting has the sign of eQVzz, for the excited level's tabulated quadrupole moment Q of +160 mb (Stone, IAEA, INDC(NDS)-0833, 2021).", "The isomer shift is against α-iron, at room temperature, from the density at the nucleus by a straight line that is fitted to the measured shifts of 37 sites.", "The remaining notes are on the crystal's structure and ground state.", "r²SCAN puts the magnetic metals Cr, Fe and Co too low in energy beside many of their compounds, so one that has been made can seem unstable, most of all where that element is among its competing phases."], "structure": {"cell": {"a": 3.597, "c": 9.277}, "sites": [["Y", "2a", 0, 0, 0], ["Fe", "2c", 0, 0.5, 0.25], ["Co", "2d", 0, 0.5, 0.75], ["B", "4e", 0, 0, 0.3363]], "relaxed_in": "r²SCAN", "starting_structure": "a calculated one from the Open Quantum Materials Database"}, "values": {"sites": {"Fe": {"isomer_shift_mm_per_s": -0.2, "quadrupole_splitting_mm_per_s": 0.85, "Vzz_1e21_V_per_m2": 5.12, "asymmetry": 0, "Vzz_axis": "along c"}}}, "ground_state": {"method": "r²SCAN", "program": "dft", "energy_above_hull_meV_per_atom": 49, "magnetic_order": "none"}, "notes_on_the_results": {"notes": ["By Löwdin's projections, Fe's d orbitals hold 6.94 electrons, and dxy + dx²−y² − (dxz + dyz)/2 − dz² is −0.13, with z along the axis of Vzz. These counts move charge from anions to cations, so they compare only between sites with like neighbours, and to about 0.03 electron. A positive imbalance makes Vzz more positive, but uneven p orbitals, which aren't counted, often outweigh it."]}, "run_times": {"this_property": ["r²SCAN single point with electric field gradients, 2 runs (5 atoms): 24 s (3,087 k-points) and 39 s (6,561 k-points) on 4 vCPUs (AMD EPYC).", "r²SCAN single point (5 atoms, 1,600 k-points): 18 s on 4 vCPUs (AMD EPYC).", "Together these used 5.4 vCPU-minutes."]}}